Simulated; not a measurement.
{"formula": "BaIr2Ge2", "space_group": "Fddd", "property": "relaxed structure and formation energy", "method": {"name": "r²SCAN", "program": "our DFT code", "known_error": "On alloys and other crystals with few anions or none in our tests, it missed measured formation enthalpies by 0.05 eV per atom and volumes by 1.5% on average. Its competing phases and elements may have used any of our builds. Put on one zero, their energies agreed within 0.13 meV per atom in nine of ten, but about one magnetic run in fifty ended in another state."}, "notes": ["A learned potential took the relaxation's first steps, and DFT finished it. No distortion of lower symmetry was looked for, except any that an order of spins or orbitals brings, so the crystal may be unstable against one.", "The values with spin–orbit coupling rest on a further run, with no atom moved. All the others leave it out. In our tests on six compounds, our DFT code and VASP differed by 0.01 eV per atom on average in the coupling's effect on the formation energy.", "The hull is built from a list of measured and predicted phases of these elements, in the same method. Most of those were relaxed by a learned potential and then loosely by DFT, which in a few left the potential's cell as it was.", "In our tests the cohesive energies of 22 transition metals missed by 0.4 eV per atom on average, and a compound carries its elements' errors in proportion.", "The states at the Fermi level are averaged over about 0.1 eV.", "The formation energy is relative to bcc Ba, fcc Ir and diamond Ge."], "structure": {"origin_choice": 2, "cell": {"a": 6.454, "b": 10.559, "c": 12.738}, "sites": [["Ba", "8a", 0.125, 0.125, 0.125], ["Ir", "16g", 0.125, 0.125, 0.5061], ["Ge", "16f", 0.125, 0.4425, 0.125]], "relaxed_in": "r²SCAN", "before_relaxation": {"source": "a calculated one from the Alexandria database", "space_group": "Fddd", "origin_choice": 2, "cell": {"a": 6.51, "b": 10.744, "c": 12.768}, "sites": [["Ba", "8a", 0.125, 0.125, 0.125], ["Ir", "16g", 0.125, 0.125, 0.507], ["Ge", "16f", 0.125, 0.4419, 0.125]]}}, "values": {"formation_energy_eV_per_atom": -0.656, "energy_above_hull_meV_per_atom": 44, "cohesive_energy_eV_per_atom": 5.47, "band_gap_eV": 0.0, "states_at_fermi_level_per_eV_per_atom": 0.41, "unenhanced_sommerfeld_coefficient_mJ_per_K2_per_mol_of_atoms": 0.96, "density_g_per_cm3": 10.21, "volume_Å3_per_atom": 21.7, "magnetic_order": "none", "formation_energy_with_spin_orbit_eV_per_atom": -0.64, "band_gap_with_spin_orbit_eV": 0.0, "states_at_fermi_level_with_spin_orbit_per_eV_per_atom": 0.44, "dimensions_of_bonding": 3, "is_polar": false, "nearest_neighbours_Å": {"Ir–Ge": 2.43, "Ba–Ge": 3.35}, "neighbours": {"Ba": "10 Ge (2 at 3.35, 4 at 3.64 and 4 at 3.76 Å) and 8 Ir (4 at 3.52 and 4 at 3.56 Å)", "Ir": "4 Ge (2 at 2.43 and 2 at 2.45 Å), 3 Ir (1 at 3.03 and 2 at 3.10 Å) and 4 Ba (2 at 3.52 and 2 at 3.56 Å)", "Ge": "4 Ir (2 at 2.43 and 2 at 2.45 Å), 5 Ba (1 at 3.35, 2 at 3.64 and 2 at 3.76 Å) and 5 Ge (2 at 3.53, 2 at 3.77 and 1 at 3.85 Å)"}, "lowest_mixture_of_other_formulas": [{"formula": "Ba2Ir4Ge5", "space_group": "Cmcm", "share_of_atoms": 0.88, "formation_energy_eV_per_atom": -0.64, "structure_is_from": "the Materials Project"}, {"formula": "BaIr2", "space_group": "P4_332", "share_of_atoms": 0.12, "formation_energy_eV_per_atom": -0.362, "structure_is_by_analogy": true}], "energy_above_that_mixture_meV_per_atom": -50}, "notes_on_the_results": {"notes": ["The crystal lies 44 meV per atom above another structure of this formula, one built by analogy with a form of BaIr₂Si₂, in space group P2_1/c. That structure has a formation energy of −0.701 eV per atom and 22.0 Å³ per atom, and is listed with 20 atoms in its primitive cell. On its own mesh of k-points, that structure's gap is zero in r²SCAN.", "No lower state came from starting with parallel spins."]}, "run_times": {"relaxation_and_ground_state": ["The learned potential PET-MAD, first guess at the structure, which DFT may not use (10 atoms): 14 s on 4 vCPUs (AMD EPYC).", "Our DFT code, r²SCAN single point, 5 runs (10 atoms): from 8 s (45 k-points, spin-polarised) to 46 s (189 k-points, spin-polarised, light settings) on 4 vCPUs, summing to 1.9 min.", "Our DFT code, r²SCAN relaxation, 2 runs (10 atoms): 14 s (192 k-points, 6 steps) and 21 s (384 k-points, 5 steps) on 16 vCPUs (Intel Xeon).", "Our DFT code, r²SCAN single point with band energies (10 atoms, 192 k-points, bands at 177 k-points): 20 s on 16 vCPUs (Intel Xeon).", "Our DFT code, r²SCAN single point with density of states (10 atoms, 5×5×5 k-mesh, 10×10×10 k-mesh for the density of states): 19 s on 16 vCPUs (Intel Xeon).", "Our DFT code, r²SCAN+SOC single point with density of states (10 atoms, 5×5×5 k-mesh, 10×10×10 k-mesh for the density of states): 34 s on 16 vCPUs (Intel Xeon).", "Together these used 37 vCPU-minutes."]}}